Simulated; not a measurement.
{"formula": "K2Pr2IrO7", "space_group": "R-3c", "property": "Mössbauer parameters", "of": {"nucleus": "193Ir"}, "method": {"name": "r²SCAN", "program": "our DFT code", "known_error": "These runs use our DFT code's usual PAW data, as the ground state did."}, "notes": ["The hyperfine field rests on the calculated magnetic order, leaves out its orbital and dipolar parts, which can be as large, and isn't given as a value. It has hardly been tested at this nucleus, and may be several times off.", "Spin–orbit coupling is left out, which can move the gradients at and beside Ir. In our tests it moved some heavy elements' by next to nothing, and Bi's in Bi₂Se₃ by over half.", "The gradients are those of the magnetic state, whose order, uneven filling of the orbitals or slight distortion can give a site a gradient or an asymmetry that the structure's symmetry forbids.", "The gradient at Ir depends on how its open d shell is filled, which spin–orbit coupling, left out here, can change. In our tests on four salts of Fe with nearly degenerate d orbitals, the splittings were mostly 1.6 to 3 times too large.", "The remaining notes are on the crystal's structure and ground state.", "Pr is calculated as trivalent, with its 4f electrons held in the core, so their moment and levels are left out. Its PAW file is pslibrary's, regenerated with an added f projector that was set by agreement with VASP.", "Pr's filled 4f level can really lie above the anions' bands, and narrow the gap greatly.", "With spin–orbit coupling a gap in r²SCAN is usually too narrow, so it needn't be nearer the real one than the gap without.", "The ground state's values with spin–orbit coupling are our DFT code's without it, plus the changes that VASP finds in r²SCAN, since our DFT code can't add it with our PAW files that hold 4f electrons in the core.", "The magnetic orders were compared without spin–orbit coupling, which is strong on Ir, and can change which is lowest.", "r²SCAN can choose the wrong magnetic order, or give one to a crystal that really has none."], "caution": "The crystal's structure or ground state is in some doubt; see the notes after the results.", "values": {"sites": {"Ir": {"isomer_shift_mm_per_s": 1.07, "quadrupole_splitting_mm_per_s": 0.84, "Vzz_1e21_V_per_m2": 5.42, "asymmetry": 0.03, "Vzz_axis": "along c", "contact_hyperfine_field_T": null}}}, "structure": {"cell": {"a": 5.691, "c": 38.412}, "sites": [["K", "12c", 0, 0, 0.0869], ["Pr", "12c", 0, 0, 0.191], ["Ir", "6b", 0, 0, 0], ["O", "6a", 0, 0, 0.25], ["O", "36f", 0.0142, 0.4357, 0.1939]], "relaxed_in": "r²SCAN", "starting_structure": "a guess, made by putting other elements into another crystal's structure, and relaxing or resizing it with learned potentials"}, "ground_state": {"method": "r²SCAN", "program": "our DFT code", "energy_above_hull_meV_per_atom": 0, "magnetic_order_without_4f_moments": "antiferromagnetic"}, "notes_on_the_results": {"notes": ["The parameters are for atoms at rest. Velocities are for the γ ray of 73 keV. The splitting has the sign of eQVzz, for the ground level's tabulated quadrupole moment Q of +751 mb (Stone, IAEA, INDC(NDS)-0833, 2021).", "At Ir the calculation gives a contact hyperfine field of size 86.1 T.", "By Löwdin's projections in our DFT code, Ir's d orbitals hold 6.56 electrons, and dxy + dx²−y² − (dxz + dyz)/2 − dz² is −0.08, with z along the axis of Vzz. These counts move charge from anions to cations, so they compare only between sites with like neighbours, and to about 0.03 electron. A positive imbalance makes Vzz more positive, but uneven p orbitals, which aren't counted, often outweigh it.", "The isomer shift is against Ir metal, from the density at the nucleus by a straight line that is fitted to the measured shifts of 7 sites. So few sites make the known error itself unsure, and five of them are complex ions, which we calculated in salts of our own choice. Any hyperfine field from the 4f moments of Pr is left out.", "The remaining notes are on the crystal's structure and ground state.", "The ground state's band edges weren't searched for again with spin–orbit coupling, so its gap with that may be too wide.", "Without a U, the gap in r²SCAN of a compound with moments on an open d shell can be several times too narrow."]}, "run_times": {"this_property": ["Our DFT code, r²SCAN single point with electric field gradients (48 atoms, 72 k-points, spin-polarised): 61 s on 16 vCPUs (Intel Xeon).", "Our DFT code, r²SCAN single point (48 atoms, 72 k-points, spin-polarised): 67 s on 16 vCPUs (AMD EPYC).", "Together these used 34 vCPU-minutes."]}}